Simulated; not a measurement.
{"material": "amorphous Zr₃₅La₁₃Te₅₂ oxide", "nominal_atomic_percent": {"La": 4.43, "O": 65.93, "Te": 17.72, "Zr": 11.93}, "how_its_cells_were_made": "The learned potential PET-MAD-S 1.6 cooled 6 melts of about 100 atoms (starting temperature 3100 to 4100 K) at 69 to 91 K/ps, with its pressure corrected to DFT's, to 45% of their starting temperature, and then to 300 K in a few ps. VASP, in r²SCAN+rVV10 without spin, then relaxed each glass's atoms and volume at 0 K. Springs kept the hot anions from pairing. So fast a quench leaves more disorder than a real glass has, and the composition may really crystallise or unmix.", "cell": "Number 2 of 6. One cell's values scatter about the glass's.", "atoms_in_the_cell": {"La": 4, "O": 66, "Te": 18, "Zr": 12}, "structure": {"method": "A learned potential's quench, last relaxed in r²SCAN+rVV10 by our DFT code.", "cubic_cell_side_angstrom": 11.454, "positions_angstrom": {"La": [[3.61, 7.89, 7.3], [3.03, 4.25, 6.13], [9.59, 10.38, 4.59], [7.01, 2.43, 6.2]], "O": [[3.6, 10.85, 3.42], [10.05, 5.38, 9.33], [1.49, 9.72, 7.43], [0.16, 3.01, 8.56], [11.23, 7.95, 9.04], [3.12, 6.4, 5.02], [7.54, 9.28, 6.5], [8.35, 7.0, 8.04], [3.44, 10.39, 0.73], [4.62, 4.19, 0.2], [4.99, 9.62, 6.04], [6.25, 9.3, 0.86], [5.06, 7.88, 3.68], [10.02, 0.8, 7.66], [10.87, 7.5, 3.78], [7.87, 11.24, 11.25], [7.6, 3.37, 4.04], [7.94, 10.35, 8.74], [1.64, 6.21, 2.72], [10.91, 3.74, 0.05], [9.64, 3.28, 6.63], [2.73, 9.07, 5.29], [7.51, 4.46, 7.89], [1.79, 4.09, 11.04], [5.49, 9.13, 8.59], [5.26, 0.72, 5.11], [7.1, 6.13, 10.5], [4.59, 6.85, 9.49], [2.63, 1.98, 6.89], [10.34, 10.33, 9.39], [8.34, 10.91, 2.55], [10.32, 9.16, 6.65], [0.91, 9.93, 11.42], [7.59, 1.59, 8.43], [3.02, 2.7, 9.55], [10.64, 1.42, 4.36], [10.55, 1.29, 10.71], [0.07, 5.78, 7.28], [7.91, 0.48, 5.11], [1.12, 3.46, 5.02], [2.75, 6.46, 11.23], [7.1, 6.11, 4.51], [5.24, 2.82, 2.63], [5.21, 4.06, 5.12], [1.64, 1.22, 0.6], [8.44, 4.59, 1.14], [8.37, 8.23, 4.19], [8.09, 7.37, 1.5], [10.24, 9.17, 1.81], [8.78, 8.41, 10.65], [6.26, 10.04, 3.75], [8.38, 2.74, 10.54], [3.26, 8.13, 2.08], [5.17, 2.29, 7.87], [2.64, 3.78, 2.18], [5.32, 4.53, 9.09], [2.79, 5.49, 8.11], [11.31, 3.58, 2.59], [5.56, 0.17, 1.54], [2.61, 8.68, 9.53], [1.51, 0.51, 9.29], [5.71, 6.98, 6.76], [11.22, 6.53, 1.05], [9.51, 6.09, 5.58], [5.72, 1.64, 10.74], [0.44, 10.22, 4.71]], "Te": [[3.98, 2.78, 1.24], [0.27, 7.99, 2.17], [6.85, 0.41, 3.49], [3.52, 6.53, 3.17], [0.69, 2.25, 3.67], [11.12, 2.11, 6.94], [0.8, 8.82, 5.88], [3.55, 1.33, 8.35], [6.18, 4.44, 3.52], [3.78, 7.97, 10.82], [8.73, 6.46, 11.38], [9.31, 2.97, 0.74], [6.39, 10.39, 7.55], [1.74, 10.94, 1.3], [5.93, 11.2, 11.21], [0.32, 6.11, 9.1], [3.7, 10.95, 5.29], [9.03, 6.47, 3.83]], "Zr": [[8.37, 9.4, 1.0], [6.49, 6.19, 8.53], [9.3, 8.81, 8.37], [3.48, 4.86, 9.94], [0.97, 4.77, 1.32], [0.85, 10.06, 9.37], [9.08, 0.61, 9.52], [6.48, 8.04, 5.12], [9.41, 5.21, 7.34], [4.79, 9.54, 2.33], [6.57, 2.96, 9.48], [0.83, 2.27, 10.35]]}}, "density": {"method": "The volume that VASP's r²SCAN+rVV10 gave after the learned potential's quench.", "known_error": "It was 4% from the measured density (root mean square) in 45 oxide glasses and dense films.", "g_per_cm3": 5.53}, "thermal_conductivity": {"method": "Calculated by the harmonic theory of Allen and Feldman, in r²SCAN+rVV10 without spin, by our plane-wave PAW DFT code. That relaxed the cell's atoms again at its volume, to 0.003 eV/Å, and found its force constants by perturbation theory, at 500 eV and Γ. They were interpolated to 4×4×4 wavevectors, with the long-ranged forces of the Born charges. A mode's diffusivity sums its couplings to the others by the heat flux, and we gave that sum's delta function a Gaussian's standard deviation of 0.98 meV, which is four spacings of the lower half of the modes. The modes have Bose–Einstein statistics, and the structure is frozen at every temperature. Anharmonicity, the long free paths of sound waves, any electrons' heat and a film's interfaces are left out.", "known_error": "It usually reads low, and it failed its check on films. For about 55 bulk oxide glasses at room temperature, it gave a median 0.8 of the measured value, and 0.65 to 1.1 for eight in ten. About a quarter of those were measured as diffusivities, which we multiplied by our own heat capacities. For 19 oxide and nitride films the median was 0.8 too, but that range was 0.5 to 1.6, and it predicted the changes between one laboratory's films no better than assuming none. In–Zn and In–Ga–Zn oxides read 0.45 to 0.75, and no oxide of Hf or Zr could be checked. Other temperatures are nearly unchecked, and the cold values can be much lower still, as Si₃N₄'s was at 100 K.", "at_300_k_w_per_m_k": 0.65, "along_x_y_and_z_at_300_k_w_per_m_k": [0.714, 0.611, 0.626], "by_temperature_w_per_m_k": {"100 K": 0.351, "150 K": 0.466, "200 K": 0.549, "250 K": 0.608, "300 K": 0.65, "400 K": 0.703, "500 K": 0.733, "600 K": 0.751}}, "dielectric_response": {"method": "Perturbation theory in r²SCAN+rVV10 by our DFT code, on a shifted 2×2×2 mesh, with the ions' part from the harmonic modes at Γ. One soft mode can dominate that part in a cell.", "known_error": "These weren't themselves checked against measurements. In 356 oxide cells both constants were a median 2% above those of a method in VASP, whose static constant erred by about 25% against measured oxides. That one was 1.6 to 1.8 times too high for five of nine films with much La or Zr, and only 0.4 to 0.6 of the four highest measured constants, those of Nb₂O₅, SrTa₂O₆, LaLuO₃ and a bismuth borate.", "electronic_dielectric_constant": 4.42, "static_dielectric_constant": 21.1, "mean_born_charges_e": {"La": 4.39, "O": -2.32, "Te": 3.97, "Zr": 5.34}}, "run_times": ["r²SCAN+rVV10 relaxation, perturbation theory with a field and Allen–Feldman sums in our DFT code (100 atoms): 712 s on 16 vCPUs (AMD EPYC)."]}